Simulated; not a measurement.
{"formula": "Li2Tl2NpSe4", "space_group": "C2/m", "property": "altermagnetism and spin splitting", "method": {"name": "r²SCAN+rVV10", "program": "dft", "known_error": "Its classing of a given order agreed with a second analysis for all 137 antiferromagnets in our tests, so it is as sure as the calculated order and structure."}, "notes": ["The values leave out spin–orbit coupling.", "The remaining notes are on the crystal's structure and ground state.", "A partly filled 5f shell has several states in r²SCAN, and a calculation can end in one that is up to 0.1 eV per atom above the lowest, with another gap and another ranking of the magnetic orders.", "The moments on neptunium are the spins alone, without the orbital moment, which opposes the spin and is usually as large or larger. The real moments on neptunium, and their order, may be quite different, or they may vanish.", "r²SCAN puts the filled 5f levels of neptunium too high and the empty ones too low, so the real gap may be much wider than r²SCAN's.", "The ground state's two gaps alone don't show whether spin–orbit coupling has inverted the bands.", "With spin–orbit coupling a gap in r²SCAN+rVV10 is usually too narrow, unless the bands are inverted, so it needn't be nearer the real one than the gap without.", "r²SCAN+rVV10 can choose the wrong magnetic order, or give one to a crystal that really has none."], "values": {"is_altermagnet": false, "largest_spin_moment_within_a_sphere_μB": 3.07}, "structure": {"cell": {"a": 15.271, "b": 4.216, "c": 7.638, "beta": 110.96}, "sites": [["Li", "4i", 0.3165, 0, 0.0108], ["Tl", "4i", 0.139, 0, 0.5603], ["Np", "2a", 0, 0, 0], ["Se", "4i", 0.1978, 0, 0.181], ["Se", "4i", 0.4843, 0, 0.2369]], "relaxed_in": "r²SCAN+rVV10", "starting_structure": "a calculated one from the Alexandria database"}, "ground_state": {"method": "r²SCAN+rVV10", "program": "dft", "energy_above_hull_meV_per_atom": 20, "magnetic_order": "antiferromagnetic"}, "notes_on_the_results": {"notes": ["In the calculated order, spins are parallel out to 4.22 Å, and opposed in all of the Np–Np pairs at 7.64 Å and in none at 7.92 Å. The real crystal's pattern can be another.", "It isn't an altermagnet, since a translation takes one spin's atoms to the other's, which makes the two spins' bands the same at every k-point. None of the orders that were searched is one."]}}